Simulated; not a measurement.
{"formula": "SrSnN", "space_group": "P4/nmm", "property": "orbital make-up of the electronic states", "method": {"name": "r²SCAN, with Löwdin's projections of the states", "program": "our DFT code", "known_error": "In our tests on 61 crystals, our DFT code and VASP agreed within 0.05 eV on a centre and 1 point on a share nine times in ten, but another choice of orbitals often changes a share by 10 to 60% of itself, and typically moves a centre by 0.1 eV, or by 0.3 for an early metal's d and 0.7 for a metal's p."}, "notes": ["Our DFT code projects the states on free atoms' orbitals, made orthogonal by Löwdin's method, and our own script averages over energy, so counts and shares are approximate.", "A shell's centre is the mean energy of the middle 80% of its filled states, over all its element's atoms, and its marks are the means around their 10% and 90% points. Its count includes its share of the bonds, so a formally empty shell has one too.", "What a shell has below the lowest energy that is counted, as in the 2s bands of N, O and F, is left out, so its count can be short.", "Energies are from the Fermi level, and states are counted down to −12 eV, or −17 for Sn 5s. A shell may have gaps between its marks, so its centre is a mean and needn't be a level. Weight in a distant band can pull a mark far out, and the centre too.", "Densities of states are of both spins, and are converged to about 5%, except beside narrow peaks and in dips. Those at the Fermi level are averaged over about 0.1 eV, so beside a steep edge they take in its tail.", "The rest of the states lies in shells that aren't named, such as most elements' outer s, or in no orbital, as between the atoms. Most metals' empty p shells aren't projected on, so their neighbours' counts and shares take in part of that weight.", "The empty d shell of Sr is projected on for the shares, and not for the counts.", "The d shell of Sr is wide enough to take in part of the neighbours' states, so its weight at the Fermi level can be too high.", "These states are calculated without spin–orbit coupling, which would split Sn 5p."], "values": {"filled_shells": {"Sn 5s": {"electrons_per_atom": 1.4, "centre_eV": -7.41, "lower_mark_eV": -12.3, "upper_mark_eV": -2.8}, "Sn 5p": {"electrons_per_atom": 2.3, "centre_eV": -3.58, "lower_mark_eV": -8.0, "upper_mark_eV": -0.8}, "N 2p": {"electrons_per_atom": 4.5, "centre_eV": -2.65, "lower_mark_eV": -4.4, "upper_mark_eV": -1.5}}, "states_at_the_fermi_level_per_eV_per_atom": 0.18, "mean_states_per_eV_per_atom_in_ranges_from_the_fermi_level": {"−1.5 to 0 eV": 0.22, "−0.3 to 0 eV": 0.2, "0 to 0.3 eV": 0.16, "0 to 1.5 eV": 0.21}, "shares_at_the_fermi_level_percent": {"Sn 5p": 54, "N 2p": 24, "Sr 4d": 9, "Sn 5s": 7, "the rest": 6}, "states_at_the_fermi_level_per_eV_per_atom_of_its_element": {"Sr 4d": 0.05, "Sn 5s": 0.04, "Sn 5p": 0.3, "N 2p": 0.13}}, "structure": {"origin_choice": 2, "cell": {"a": 4.007, "c": 7.908}, "sites": [["Sr", "2c", 0.25, 0.25, 0.1494], ["Sn", "2c", 0.25, 0.25, 0.574], ["N", "2c", 0.25, 0.25, 0.8334]], "relaxed_in": "r²SCAN", "starting_structure": "a calculated one from the Alexandria database"}, "ground_state": {"method": "r²SCAN", "program": "our DFT code", "energy_above_hull_meV_per_atom": 53, "magnetic_order": "none"}, "notes_on_the_results": {"notes": ["Within 1.5 eV of the Fermi level the density of states, per eV and atom and averaged over about 0.1 eV, is highest (0.46) at the upper end of that range. Within 1.5 eV of the Fermi level it is lowest (0.15) at +0.35 eV."]}, "run_times": {"this_property": ["Our DFT code, r²SCAN single point with density of states, 2 runs (6 atoms, 405 k-points, 2,304-point k-mesh for the density of states): 24 to 28 s each on 4 vCPUs (AMD EPYC).", "Of these, the runs added for the analysis of the shells (methods run: r²SCAN) used 1.9 vCPU-minutes.", "Of these, the runs added for the analysis of the Fermi level (methods run: r²SCAN) used 96 vCPU-seconds.", "A calculation may also rest on runs that weren't added for it."]}}